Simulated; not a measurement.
{"formula": "BaAs2O6", "space_group": "P-31m", "property": "relaxed structure and formation energy", "method": {"name": "r²SCAN", "program": "dft", "known_error": "On oxides and halides in our tests, it missed measured formation enthalpies by 0.07 eV per atom and volumes by 1% on average. Its competing phases and elements may have used any of our builds. Put on one zero, their energies agreed within 0.13 meV per atom in nine of ten, but about one magnetic run in fifty ended in another state."}, "notes": ["A learned potential took the relaxation's first steps, and DFT finished it. No distortion of lower symmetry was looked for, except any that an order of spins or orbitals brings, so the crystal may be unstable against one.", "The hull is built from a list of measured and predicted phases of these elements, in the same method. Most of those were relaxed by a learned potential and then loosely by DFT, which in a few left the potential's cell as it was.", "The formation energy is relative to bcc Ba, black As (not its usual form) and O₂ molecules.", "The gap in r²SCAN is typically 20 to 30% too narrow, by our tests."], "structure": {"cell": {"a": 4.898, "c": 5.867}, "sites": [["Ba", "1a", 0, 0, 0], ["As", "2d", "1/3", "2/3", 0.5], ["O", "6k", 0.3873, 0, 0.3221]], "relaxed_in": "r²SCAN", "before_relaxation": {"source": "a calculated one from the Open Quantum Materials Database", "space_group": "P-31m", "cell": {"a": 4.943, "c": 5.819}, "sites": [["Ba", "1a", 0, 0, 0], ["As", "2d", "1/3", "2/3", 0.5], ["O", "6k", 0.3882, 0, 0.3173]]}}, "values": {"formation_energy_eV_per_atom": -1.912, "energy_above_hull_meV_per_atom": 0, "cohesive_energy_eV_per_atom": 4.67, "band_gap_eV": 4.31, "gap_is_direct": false, "least_direct_gap_eV": 4.6, "density_g_per_cm3": 5.22, "volume_Å3_per_atom": 13.55, "magnetic_order": "none", "dimensions_of_bonding": 3, "is_polar": false, "nearest_neighbours_Å": {"As–O": 1.84, "Ba–O": 2.68}, "neighbours": {"Ba": "6 O at 2.68 Å [BaO₆ octahedron, angles 76 to 104°; 6 more O at 3.55 Å]", "As": "6 O at 1.84 Å [AsO₆ octahedron, angles 80 to 100°]", "O": "2 As at 1.84 Å (100° apart) and 1 Ba at 2.68 Å"}, "lowest_mixture_of_other_formulas": [{"formula": "Ba2As2O7", "space_group": "P-1", "share_of_atoms": 0.611, "formation_energy_eV_per_atom": -2.28, "structure_is_from": "the Materials Project"}, {"formula": "As2O5", "space_group": "P2_12_12_1", "share_of_atoms": 0.389, "formation_energy_eV_per_atom": -1.209, "structure_is_from": "the Materials Project"}], "energy_above_that_mixture_meV_per_atom": -48}, "notes_on_the_results": {"notes": ["Through its 6 O, Ba shares corners with 12 As. Through its 6 O, As shares edges with 3 As, and corners with 6 Ba.", "Another structure of this formula, one built by analogy with a form of SrAs₂O₆, in space group P6_3/mcm, lies 4 meV per atom below the crystal, which counts as a tie, and has nearly the same volume.", "Another structure of this formula, one from the Materials Project in space group C2/c, lies 7 meV per atom above the crystal.", "The relaxed crystal is itself among the listed phases, one built by analogy with a form of SrAs₂O₆.", "No moments survive from a start with parallel spins.", "The band gap is indirect, from a point near k = (0.33, −0.15, 0.03) to Γ. The least direct gap lies at a point near k = (0.04, 0, 0). Here k is in the reciprocal axes of the conventional cell."]}, "run_times": {"relaxation_and_ground_state": ["The learned potential PET-MAD, first guess at the structure, which DFT may not use (9 atoms): 9 s on 4 vCPUs (Intel Xeon).", "r²SCAN single point, 2 runs (9 atoms): 10 s (81 k-points, spin-polarised) and 10 s (448 k-points) on 4 vCPUs (AMD EPYC).", "r²SCAN relaxation (9 atoms, 81 k-points, 5 steps): 8 s on 4 vCPUs (AMD EPYC).", "r²SCAN single point with band energies, 3 runs (9 atoms, 81 k-points): from 7 s (bands at 24 k-points) to 16 s (bands at 88 k-points) on 4 vCPUs (AMD EPYC), summing to 31 s.", "Together these used 4.5 vCPU-minutes."]}}